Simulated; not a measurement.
{"formula": "Sc2FePd9", "space_group": "P4/mmm", "property": "plasma frequency and Fermi velocity", "method": {"name": "r²SCAN", "program": "The DFT code and BoltzTraP2 26.3.1", "known_error": "In our tests on 28 metals, its plasma frequencies missed the measured ones by 13% in the median and were mostly too high, most of all in the magnets Fe and FeSn, at 1.7 and 2.6 times the measured."}, "notes": ["BoltzTraP2 interpolated the bands from 300 irreducible k-points. The sums over the Fermi surface are at 300 K, without spin–orbit coupling. The plasma frequency is Drude's, unscreened. All electrons are taken to have one mean free path λ, which isn't calculated. Correlations that make electrons heavier are left out.", "These are the figures of the magnetic order that is given, and can change much with that order.", "The remaining notes are on the crystal's structure and ground state.", "r²SCAN puts the magnetic metals Cr, Fe and Co too low in energy beside many of their compounds, so one that has been made can seem unstable, most of all where that element is among its competing phases.", "r²SCAN can give a metal moments that are too large, or that the real one lacks, and can choose the wrong order."], "caution": "The crystal's structure or ground state is in some doubt; see the notes after the results.", "structure": {"cell": {"a": 3.938, "c": 11.81}, "sites": [["Sc", "2g", 0, 0, 0.3302], ["Fe", "1a", 0, 0, 0], ["Pd", "1c", 0.5, 0.5, 0], ["Pd", "2e", 0, 0.5, 0.5], ["Pd", "2h", 0.5, 0.5, 0.3302], ["Pd", "4i", 0, 0.5, 0.159]], "relaxed_in": "r²SCAN", "starting_structure": "a calculated one from the Alexandria database"}, "values": {"plasma_frequency_eV": 3.69, "rms_fermi_velocity_1e5_m_per_s": 3.64, "resistivity_times_mean_free_path_1e-16_ohm_m2": 15.4, "lowest_plasma_frequency_eV": 2.93, "highest_plasma_frequency_eV": 4.02, "resistivity_times_mean_free_path_along_best_axis_1e-16_ohm_m2": 13.4, "resistivity_times_mean_free_path_along_worst_axis_1e-16_ohm_m2": 21.9, "spin_polarisation_of_current_percent": 16}, "ground_state": {"method": "r²SCAN", "program": "dft", "energy_above_hull_meV_per_atom": 10, "magnetic_order": "ferromagnetic", "kind_of_order_is_decided_in_this_method": false}, "notes_on_the_results": {"notes": ["The plasma frequency is 4.02 eV in the ab plane and 2.93 along c, with a root mean square of 3.69.", "The resistivity times λ is 13.4 × 10⁻¹⁶ Ω m² in the ab plane and 21.9 along c, with a harmonic mean of 15.4.", "The mean plasma frequency is 2.81 eV for the majority spin and 2.40 eV for the minority spin, which add in squares. In these sums the two spins have 0.24 and 0.37 states per eV and atom, with root-mean-square velocities of 4.42 and 3.03 × 10⁵ m/s. With one relaxation time, the current's spin polarisation is 16%, in favour of the majority spin.", "The remaining notes are on the crystal's structure and ground state.", "The magnetic order is undecided, since the lowest states are too close to rank with confidence."]}, "run_times": {"this_property": ["r²SCAN single point with band energies, 5 runs (12 atoms, 648 k-points, spin-polarised): from 25 s (bands at 56 k-points) to 58 s (bands at 320 k-points) on 16 vCPUs (AMD EPYC), summing to 3.3 min.", "BoltzTraP2, band interpolation and Boltzmann transport, 3 runs (12 atoms): from 8 s (18 bands, 56 irreducible k-points) to 11 s (19 bands, 300 irreducible k-points) on 4 vCPUs (AMD EPYC), summing to 27 s.", "Together these used 55 vCPU-minutes."]}}